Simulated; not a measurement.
{"formula": "BaAgPuSe3", "space_group": "Cmcm", "property": "orbital make-up of the electronic states", "method": {"name": "r²SCAN+rVV10, with Löwdin's projections of the states", "program": "our DFT code", "known_error": "In our tests on 61 crystals, our DFT code and VASP agreed within 0.05 eV on a centre and 1 point on a share nine times in ten, but another choice of orbitals often changes a share by 10 to 60% of itself, and typically moves a centre by 0.1 eV, or by 0.3 for an early metal's d and 0.7 for a metal's p."}, "notes": ["Our DFT code projects the states on free atoms' orbitals, made orthogonal by Löwdin's method, and our own script averages over energy, so counts and shares are approximate.", "A shell's centre is the mean energy of the middle 80% of its filled states, over all its element's atoms, and its marks are the means around their 10% and 90% points. Its count includes its share of the bonds, so a formally empty shell has one too.", "Energies are from the valence-band top, and states are counted down to −12 eV, or −17 for Ba 5p, Pu 6d and Se 4p. A shell may have gaps between its marks, so its centre is a mean and needn't be a level. Weight in a distant band can pull a mark far out, and the centre too.", "In reality the 5f states of Pu are much changed by spin–orbit coupling and by correlation, which are left out, so their figures are only a rough guide.", "The shares of the highest filled and the lowest empty state are means over any states that are degenerate with them. Those within 0.3 eV can differ, since a flatter band nearby can outweigh that state.", "The rest of the states lies in shells that aren't named, such as most elements' outer s, or in no orbital, as between the atoms. Most metals' empty p shells aren't projected on, so their neighbours' counts and shares take in part of that weight.", "The empty d shell of Ba is projected on for the shares, and not for the counts.", "The d shells of Ba and Pu are wide enough to take in part of the neighbours' states, so their weight in the filled states can be too high.", "These states are calculated without spin–orbit coupling, which would split Ba 5p and Se 4p.", "The remaining notes are on the crystal's structure and ground state.", "A partly filled 5f shell has several states in r²SCAN, and a calculation can end in one that is up to 0.1 eV per atom above the lowest, with another gap and another ranking of the magnetic orders.", "r²SCAN puts the filled 5f levels of plutonium too high and the empty ones too low, so the real gap may be much wider than r²SCAN's.", "r²SCAN+rVV10 can choose the wrong magnetic order, or give one to a crystal that really has none."], "caution": "The crystal's structure or ground state is in some doubt; see the notes after the results.", "values": {"filled_shells": {"Ag 4d": {"electrons_per_atom": 9.7, "centre_eV": -4.77, "lower_mark_eV": -5.4, "upper_mark_eV": -2.6}, "Ba 5p": {"electrons_per_atom": 6.0, "centre_eV": -13.67, "lower_mark_eV": -14.3, "upper_mark_eV": -12.7}, "Pu 6d": {"electrons_per_atom": 2.2, "centre_eV": null, "lower_mark_eV": null, "upper_mark_eV": -2.0}, "Pu 5f": {"electrons_per_atom": 5.4, "centre_eV": -0.96, "lower_mark_eV": -2.2, "upper_mark_eV": -0.4}, "Se 4p": {"electrons_per_atom": 4.8, "centre_eV": -2.94, "lower_mark_eV": -5.0, "upper_mark_eV": -1.6}}, "shares_within_0.3_eV_of_the_valence_band_top_percent": {"Pu 5f": 65, "Se 4p": 28, "Ag 4d": 3, "Pu 6d": 2, "Ba 5d": 1, "the rest": 2}, "shares_within_0.3_eV_of_the_conduction_band_bottom_percent": {"Pu 5f": 85, "Se 4p": 6, "Ba 5d": 3, "Pu 6d": 3, "Ag 4d": 1, "the rest": 2}, "shares_of_the_highest_filled_state_percent": {"Pu 5f": 46, "Se 4p": 45, "Ag 4d": 5, "Ba 5d": 1, "the rest": 3}, "shares_of_the_lowest_empty_state_percent": {"Pu 5f": 93, "Se 4p": 2, "Ba 5d": 2, "Ag 4d": 1, "the rest": 2}, "other_spins_edge_below_the_valence_band_top_eV": 1.04, "other_spins_edge_above_the_conduction_band_bottom_eV": 0.78, "top_and_bottom_have_opposite_spins": false}, "structure": {"cell": {"a": 4.307, "b": 14.157, "c": 10.794}, "sites": [["Ag", "4c", 0, 0.4698, 0.25], ["Ba", "4c", 0, 0.7502, 0.25], ["Pu", "4a", 0, 0, 0], ["Se", "4c", 0, 0.0805, 0.25], ["Se", "8f", 0, 0.3618, 0.053]], "relaxed_in": "r²SCAN+rVV10", "starting_structure": "a calculated one from the Alexandria database"}, "ground_state": {"method": "r²SCAN+rVV10", "program": "our DFT code", "energy_above_hull_meV_per_atom": 0, "magnetic_order": "ferromagnetic", "kind_of_order_is_decided_in_this_method": false}, "notes_on_the_results": {"notes": ["Part of Pu 6d lies far down, among the s bands, which pull its lower mark down to −13.2 eV, and can pull its centre too, which comes out at −4.85 eV, so neither is given as a value.", "The highest energy at which Ba 5p holds most of the states is −13.42 eV, with no empty range between that and the next filled states.", "The remaining notes are on the crystal's structure and ground state.", "The ground state's moments on plutonium are the spins alone, without the orbital moments that spin–orbit coupling brings. The real moments on plutonium, and their order, may be quite different, or they may vanish.", "The magnetic order is undecided, since the lowest states are too close to rank with confidence.", "The gap depends on the order: in r²SCAN+rVV10 and on the same k-points, another state, with opposed spins and no net moment, has a gap that is 0.08 eV wider."]}, "run_times": {"this_property": ["Our DFT code, r²SCAN+rVV10 single point with density of states, 2 runs (12 atoms, 147 k-points, 1,176-point k-mesh for the density of states, spin-polarised): 3.7 to 4.7 min each on 16 vCPUs (Intel Xeon).", "Of these, the runs added for the analysis of the shells (methods run: r²SCAN+rVV10) used 59 vCPU-minutes.", "Of these, the runs added for the analysis of the band edges (methods run: r²SCAN+rVV10) used 75 vCPU-minutes.", "A calculation may also rest on runs that weren't added for it."]}}